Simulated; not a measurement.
{"formula": "Y5Ir19P12", "space_group": "P-62m", "property": "relaxed structure and formation energy", "method": {"name": "r²SCAN", "program": "our DFT code", "known_error": "On compounds other than oxides and halides in our tests, it missed measured formation enthalpies by 0.06 eV per atom and volumes by 1.6% on average. Its competing phases and elements may have used any of our builds. Put on one zero, their energies agreed within 0.13 meV per atom in nine of ten, but about one magnetic run in fifty ended in another state."}, "notes": ["A learned potential took the relaxation's first steps, and DFT finished it. No distortion of lower symmetry was looked for, except any that an order of spins or orbitals brings, so the crystal may be unstable against one.", "The values with spin–orbit coupling rest on a further run, with no atom moved. All the others leave it out. In our tests on six compounds, our DFT code and VASP differed by 0.01 eV per atom on average in the coupling's effect on the formation energy.", "The hull is built from a list of measured and predicted phases of these elements, in the same method. Most of those were relaxed by a learned potential and then loosely by DFT, which in a few left the potential's cell as it was.", "In our tests the cohesive energies of 22 transition metals missed by 0.4 eV per atom on average, and a compound carries its elements' errors in proportion.", "The states at the Fermi level are averaged over about 0.1 eV.", "A label such as Y1 counts that element's sites, in the structure's order.", "The formation energy is relative to hcp Y (ferromagnetic in r²SCAN, unlike the real metal; the moments lower that metal by about 40 meV per Y atom), fcc Ir and black P (measured enthalpies usually start from red P or else from white P, which lies higher).", "Our list of phases has no other structure of this formula, so none was compared."], "structure": {"cell": {"a": 12.623, "c": 3.965}, "sites": [["Y", "2c", "1/3", "2/3", 0], ["Y", "3g", 0.1828, 0, 0.5], ["Ir", "1a", 0, 0, 0], ["Ir", "3f", 0.5346, 0, 0], ["Ir", "3g", 0.7138, 0, 0.5], ["Ir", "6j", 0.1808, 0.8054, 0], ["Ir", "6k", 0.1332, 0.4938, 0.5], ["P", "3f", 0.3559, 0, 0], ["P", "3f", 0.8216, 0, 0], ["P", "6k", 0.1709, 0.6882, 0.5]], "relaxed_in": "r²SCAN", "before_relaxation": {"source": "a guess, made by putting other elements into another crystal's structure, and relaxing or resizing it with learned potentials", "space_group": "P-62m", "cell": {"a": 12.625, "c": 3.964}, "sites": [["Y", "2c", "1/3", "2/3", 0], ["Y", "3g", 0.1832, 0, 0.5], ["Ir", "1a", 0, 0, 0], ["Ir", "3f", 0.5338, 0, 0], ["Ir", "3g", 0.7121, 0, 0.5], ["Ir", "6j", 0.1808, 0.8045, 0], ["Ir", "6k", 0.1334, 0.493, 0.5], ["P", "3f", 0.3556, 0, 0], ["P", "3f", 0.82, 0, 0], ["P", "6k", 0.1716, 0.6878, 0.5]]}}, "values": {"formation_energy_eV_per_atom": -0.886, "energy_above_hull_meV_per_atom": 18, "cohesive_energy_eV_per_atom": 6.35, "band_gap_eV": 0.0, "states_at_fermi_level_per_eV_per_atom": 0.36, "unenhanced_sommerfeld_coefficient_mJ_per_K2_per_mol_of_atoms": 0.85, "density_g_per_cm3": 13.56, "volume_Å3_per_atom": 15.2, "magnetic_order": "none", "formation_energy_with_spin_orbit_eV_per_atom": -0.861, "band_gap_with_spin_orbit_eV": 0.0, "states_at_fermi_level_with_spin_orbit_per_eV_per_atom": 0.35, "dimensions_of_bonding": 3, "is_polar": false, "nearest_neighbours_Å": {"Ir–P": 2.25, "Y–P": 2.95}, "neighbours": {"Y1": "6 P at 2.96 Å and 9 Ir (6 at 3.09 and 3 at 3.19 Å) [YP₆ trigonal prism]", "Y2": "6 P (2 at 2.95 and 4 at 3.02 Å) and 10 Ir at 3.04 to 3.41 Å [YP₆ trigonal prism; 2 more P at 3.86 Å]", "Ir1": "3 P at 2.25 Å and 6 Y at 3.04 Å [IrP₃ trigonal plane]", "Ir2": "5 P (1 at 2.25 and 4 at 2.86 Å) and 8 Ir (4 at 2.81, 2 at 3.01 and 2 at 3.02 Å)", "Ir3": "4 P (2 at 2.34 and 2 at 2.40 Å), 6 Ir (4 at 2.80 and 2 at 3.01 Å) and 2 Y at 3.17 Å [IrP₄ tetrahedron]", "Ir4": "4 P (1 at 2.34, 1 at 2.39 and 2 at 2.44 Å), 5 Ir (2 at 2.80, 2 at 2.81 and 1 at 3.02 Å) and 3 Y (2 at 3.15 and 1 at 3.19 Å) [IrP₄ tetrahedron]", "Ir5": "4 P (1 at 2.25, 1 at 2.33 and 2 at 2.62 Å, the nearest two 112° apart), 5 Ir (4 at 2.81 and 1 at 2.91 Å) and 3 Y (2 at 3.09 and 1 at 3.41 Å) [IrP₄ tetrahedron, uneven bonds, angles 98 to 116°]", "P1": "7 Ir (1 at 2.25, 2 at 2.34 and 4 at 2.62 Å) and 2 Y at 2.95 Å", "P2": "5 Ir (1 at 2.25, 2 at 2.39 and 2 at 2.40 Å) and 4 Y at 3.02 Å", "P3": "7 Ir (5 at 2.25 to 2.44 and 2 at 2.86 Å) and 2 Y at 2.96 Å"}, "shortest_distances_of_other_pairs_Å": {"Y–Y": 3.97}, "lowest_mixture_of_other_formulas": [{"formula": "Y2Ir4P3", "space_group": "I-4m2", "share_of_atoms": 0.625, "formation_energy_eV_per_atom": -1.162, "structure_is_from": "our own calculations"}, {"formula": "Ir2P", "space_group": "Fm-3m", "share_of_atoms": 0.375, "formation_energy_eV_per_atom": -0.475, "structure_is_from": "the Materials Project"}], "energy_above_that_mixture_meV_per_atom": 18}, "notes_on_the_results": {"notes": ["Through its 6 P, Y1 shares faces with 2 Y, edges with 12 Ir, and corners with 18 Ir. Through its 6 P, Y2 shares faces with 2 Y, edges with 2 Y and 10 Ir, and corners with 4 Y (Y–P–Y 137°) and 14 Ir. Through its 3 to 5 P, each Ir shares edges with 2 to 6 Y and 0 to 10 Ir, and corners with 0 to 8 Y and 8 to 14 Ir (Ir–P–Ir 98 to 140°).", "The relaxed crystal is itself among the listed phases, one built by analogy with a form of Dy₅Ir₁₉P₁₂.", "No lower state came from starting with parallel or opposed spins."]}, "run_times": {"relaxation_and_ground_state": ["The learned potential PET-MAD, first guess at the structure, which DFT may not use (36 atoms): 26 s on 4 vCPUs (AMD EPYC).", "Our DFT code, r²SCAN single point (36 atoms, 24 k-points, spin-polarised): 1.9 min on 4 vCPUs (Intel Xeon).", "Our DFT code, r²SCAN single point, 9 runs: from 21 s (36 atoms, 81 k-points, spin-polarised, light settings) to 3.0 min (72 atoms, 45 k-points, spin-polarised, light settings) on 16 vCPUs, summing to 10 min.", "Our DFT code, r²SCAN relaxation (36 atoms, 90 k-points, 6 steps): 67 s on 16 vCPUs (Intel Xeon).", "Our DFT code, r²SCAN single point with band energies (36 atoms, 160 k-points, bands at 76 k-points): 2.1 min on 16 vCPUs (Intel Xeon).", "Our DFT code, r²SCAN single point with density of states (36 atoms, 72 k-points, 576-point k-mesh for the density of states): 57 s on 16 vCPUs (Intel Xeon).", "Our DFT code, r²SCAN+SOC single point with density of states (36 atoms, 72 k-points, 576-point k-mesh for the density of states): 5.3 min on 16 vCPUs (Intel Xeon).", "Together these used 5.4 vCPU-hours."]}}